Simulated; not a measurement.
{"formula": "Sc5Ir6Ga", "space_group": "Immm", "property": "relaxed structure and formation energy", "method": {"name": "r²SCAN", "program": "our DFT code", "known_error": "On alloys and other crystals with few anions or none in our tests, it missed measured formation enthalpies by 0.05 eV per atom and volumes by 1.5% on average. Its competing phases and elements may have used any of our builds. Put on one zero, their energies agreed within 0.13 meV per atom in nine of ten, but about one magnetic run in fifty ended in another state."}, "notes": ["A learned potential took the relaxation's first steps, and DFT finished it. No distortion of lower symmetry was looked for, except any that an order of spins or orbitals brings, so the crystal may be unstable against one.", "The values with spin–orbit coupling rest on a further run, with no atom moved. All the others leave it out. In our tests on six compounds, our DFT code and VASP differed by 0.01 eV per atom on average in the coupling's effect on the formation energy.", "The hull is built from a list of measured and predicted phases of these elements, in the same method. Most of those were relaxed by a learned potential and then loosely by DFT, which in a few left the potential's cell as it was.", "In our tests the cohesive energies of 22 transition metals missed by 0.4 eV per atom on average, and a compound carries its elements' errors in proportion.", "The states at the Fermi level are averaged over about 0.1 eV.", "A label such as Sc1 counts that element's sites, in the structure's order.", "The formation energy is relative to hcp Sc (ferromagnetic in r²SCAN, unlike the real metal; the moments lower that metal by about 40 meV per Sc atom), fcc Ir and α-Ga.", "Our list of phases has no other structure of this formula, so none was compared."], "values": {"formation_energy_eV_per_atom": -1.024, "energy_above_hull_meV_per_atom": 15, "cohesive_energy_eV_per_atom": 6.5, "band_gap_eV": 0.0, "states_at_fermi_level_per_eV_per_atom": 0.1, "unenhanced_sommerfeld_coefficient_mJ_per_K2_per_mol_of_atoms": 0.23, "density_g_per_cm3": 12.49, "volume_Å3_per_atom": 16.04, "magnetic_order": "none", "formation_energy_with_spin_orbit_eV_per_atom": -1.003, "band_gap_with_spin_orbit_eV": 0.0, "states_at_fermi_level_with_spin_orbit_per_eV_per_atom": 0.08, "dimensions_of_bonding": 3, "is_polar": false, "nearest_neighbours_Å": {"Sc–Ir": 2.7, "Ir–Ga": 2.73}, "neighbours": {"Sc1": "8 Ir (4 at 2.74 and 4 at 2.76 Å), 2 Ga at 3.18 Å and 4 Sc at 3.18 Å", "Sc2": "8 Ir (2 at 2.70, 4 at 2.74 and 2 at 2.82 Å), 2 Ga at 3.14 Å and 4 Sc (2 at 3.18 and 2 at 3.20 Å)", "Sc3": "8 Ir (2 at 2.75, 4 at 2.76 and 2 at 2.77 Å) and 6 Sc (4 at 3.18 and 2 at 3.20 Å)", "Ir1": "6 Sc (2 at 2.70, 2 at 2.76 and 2 at 2.77 Å), 2 Ga at 2.74 Å and 6 Ir (1 at 3.15, 4 at 3.16 and 1 at 3.21 Å)", "Ir2": "1 Ga at 2.73 Å, 7 Sc at 2.74 to 2.82 Å and 6 Ir at 3.15 to 3.21 Å", "Ga": "8 Ir (4 at 2.73 and 4 at 2.74 Å) and 6 Sc (4 at 3.14 and 2 at 3.18 Å)"}, "lowest_mixture_of_other_formulas": [{"formula": "ScIr", "space_group": "Pm-3m", "share_of_atoms": 0.667, "formation_energy_eV_per_atom": -1.122, "structure_is_from": "the Materials Project"}, {"formula": "ScIr2Ga", "space_group": "Fm-3m", "share_of_atoms": 0.333, "formation_energy_eV_per_atom": -0.872, "structure_is_from": "the Materials Project"}], "energy_above_that_mixture_meV_per_atom": 15}, "structure": {"cell": {"a": 4.493, "b": 6.356, "c": 13.481}, "sites": [["Sc", "2a", 0, 0, 0], ["Sc", "4i", 0, 0, 0.337], ["Sc", "4j", 0.5, 0, 0.1674], ["Ir", "4h", 0, 0.2477, 0.5], ["Ir", "8l", 0, 0.2519, 0.1652], ["Ga", "2d", 0.5, 0, 0.5]], "relaxed_in": "r²SCAN", "before_relaxation": {"source": "a calculated one from the Alexandria database", "space_group": "Immm", "cell": {"a": 4.532, "b": 6.363, "c": 13.618}, "sites": [["Sc", "2a", 0, 0, 0], ["Sc", "4i", 0, 0, 0.3368], ["Sc", "4j", 0.5, 0, 0.1674], ["Ir", "4h", 0, 0.2486, 0.5], ["Ir", "8l", 0, 0.2514, 0.1654], ["Ga", "2d", 0.5, 0, 0.5]]}}, "notes_on_the_results": {"notes": ["The relaxed crystal is itself among the listed phases, one from Alexandria.", "No lower state came from starting with parallel spins.", "It has no gap, as the valence and conduction bands overlap, by at least 0.33 eV.", "With spin–orbit coupling it has no gap, as the valence and conduction bands overlap by at least 0.18 eV. Without it there is none, as they overlap by at least 0.33 eV. The two overlaps come from different k-points, so a change in them needn't all be the coupling's."]}, "run_times": {"relaxation_and_ground_state": ["The learned potential PET-MAD, first guess at the structure, which DFT may not use (12 atoms): 9 s on 4 vCPUs (AMD EPYC).", "Our DFT code, r²SCAN single point, 4 runs (12 atoms): from 12 s (200 k-points, light settings) to 23 s (200 k-points, spin-polarised, light settings) on 4 vCPUs (AMD EPYC), summing to 75 s.", "Our DFT code, r²SCAN single point (12 atoms, 480 k-points): 13 s on 16 vCPUs (AMD EPYC).", "Our DFT code, r²SCAN relaxation, 2 runs (12 atoms, 4 steps): 13 s (192 k-points) and 14 s (480 k-points) on 16 vCPUs (AMD EPYC).", "Our DFT code, r²SCAN single point with band energies, 3 runs (12 atoms, 240 k-points): from 13 s (bands at 73 k-points) to 25 s (bands at 641 k-points) on 16 vCPUs (AMD EPYC), summing to 53 s.", "Our DFT code, r²SCAN single point with band energies (12 atoms, 240 k-points, bands at 26 k-points): 19 s on 4 vCPUs (AMD EPYC).", "Our DFT code, r²SCAN single point with density of states (12 atoms, 135 k-points, 1,080-point k-mesh for the density of states): 14 s on 16 vCPUs (AMD EPYC).", "Our DFT code, r²SCAN+SOC single point with density of states (12 atoms, 135 k-points, 1,080-point k-mesh for the density of states): 2.8 min on 16 vCPUs (AMD EPYC).", "Our DFT code, r²SCAN+SOC single point with band energies (12 atoms, 135 k-points, bands at 12 k-points): 16 s on 16 vCPUs (AMD EPYC).", "Together these used 84 vCPU-minutes."]}}